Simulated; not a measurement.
{"material": "amorphous Al₀.₆Nb₀.₄O₁.₉ on GaN", "family": "amorphous insulators on GaN and silicon carbide", "design": {"channel": "GaN", "host": "Al", "guest": "Nb", "share": 0.4, "nitrogen": 0}, "what": "one periodic stack of amorphous Al₀.₆Nb₀.₄O₁.₉ and GaN(0001), with two interfaces", "formula": "Al24Ga120Nb16H18N120O85", "method": "Quenched from the melt with the learned potential PET-MAD, and partly relaxed in r²SCAN with the channel's inner planes held. The barriers use this stack's line-up, HSE06 edges for the channel, and dielectric-dependent PBE0 edges for the vibrating glass. The channel is two mirrored halves, whose backs are capped with hydrogen and face each other across a gap.", "check_against_measurements": {"summary": "Barriers for holes were compared with 18 photoemission values from three groups, mostly of simple oxides on GaN. A change of insulator within one group's values was 0.63 eV off, against 1.03 eV for predicting no change, but among the metal oxides alone it was hardly better than predicting no change. Barriers for electrons failed the same check (1.6 eV off, no better than no change), and oxynitrides, the interface's own dipole and the other properties are unchecked.", "properties": {"barrier for holes": {"bar": "missed, with an error in a change of 0.63 eV, where 0.5 was allowed and predicting no change gives 1.03", "least_change_taken_as_resolved": "0.65 eV"}}, "failed": {"barrier for electrons": "an error in a change of 1.63 eV, against a bar of 0.50 and 1.60 for predicting no change"}}, "known_limit": "Against 12 measured cases on GaN and SiC, ten of this method's conduction edges were within about 0.8 eV, as often high as low. MgO's was about 3 eV too low, and that of an oxide of Al and Ti 1.5 eV too high. So a change in the barrier for electrons between insulators was no better than predicting none.", "caveats": ["By our own rule, a cell is partly crystallised if its cations' strongest Bragg peak is over half a perfect crystal's. Glassy ones have 0.15 to 0.4 of it, and some lie between.", "The hybrid's gaps of these glasses can miss those of real films by about 2 eV either way. Silica's is 9.9 eV against a measured 8.9 (Afanas'ev and Stesmans, 2000), and MgO's barriers on GaN are 2.3 eV for holes and 0.1 for electrons, against a measured 1.2 and 2.8 (Supardan and colleagues, 2019)."], "against_photoemission": "This very pair wasn't compared. In the check's Al₂O₃ on GaN, the insulator's conduction edge over the channel's valence edge is 0.13 eV above the median of 3 series of measurements (whose values span 0.8 eV), and the barrier for holes is within 0.1 eV of the median of 2 series of measurements (whose values span 0.8 eV). In the check's Al₀.₆₄Ti₀.₃₆O₁.₆₈ on GaN, the insulator's conduction edge over the channel's valence edge is 1.55 eV above one group's measured value, and the barrier for holes is 0.66 eV above one group's measured value. This design may miss by another amount.", "quench_ps": 13.8, "partly_crystallised": false, "strongest_bragg_peak_of_the_cations": 0.228, "barriers_ev": {"electrons": 1.525, "holes": 1.606}, "r2scan_gap_at_one_k_point_ev": 2.364, "largest_force_left_ev_angstrom": 0.071, "structure_from_learned_potential": {"lattice_angstrom": [[9.567, 5.524, 0.0], [-9.567, 5.524, 0.0], [0.0, 0.0, 47.43]], "sites_fractional": [["Ga", 0.9944, 0.4917, 0.5931], ["Ga", 0.1593, 0.8267, 0.5935], ["Ga", 0.9941, 0.9983, 0.5902], ["Ga", 0.1667, 0.3399, 0.5884], ["Ga", 0.3301, 0.6678, 0.5924], ["Ga", 0.3274, 0.1675, 0.5921], ["Ga", 0.4992, 0.5003, 0.59], ["Ga", 0.6619, 0.8277, 0.5909], ["Ga", 0.4948, 0.9987, 0.5884], ["Ga", 0.6595, 0.3292, 0.591], ["Ga", 0.8282, 0.6632, 0.5937], ["Ga", 0.8246, 0.1633, 0.592], ["N", 0.159, 0.6623, 0.5785], ["N", 0.3223, 0.997, 0.579], ["N", 0.1625, 0.1674, 0.5777], ["N", 0.3349, 0.504, 0.577], ["N", 0.4966, 0.831, 0.5778], ["N", 0.4932, 0.3297, 0.5773], ["N", 0.6673, 0.6638, 0.577], ["N", 0.8268, 0.9978, 0.5783], ["N", 0.6629, 0.1661, 0.5766], ["N", 0.8303, 0.4974, 0.5797], ["N", 0.9945, 0.8301, 0.5791], ["N", 0.9936, 0.3278, 0.5774], ["Ga", 0.1655, 0.666, 0.5375], ["Ga", 0.3307, 0.9995, 0.5372], ["Ga", 0.1667, 0.1668, 0.5366], ["Ga", 0.3342, 0.5013, 0.5363], ["Ga", 0.4995, 0.8322, 0.5367], ["Ga", 0.4991, 0.3326, 0.5366], ["Ga", 0.6676, 0.6663, 0.5365], ["Ga", 0.8323, 0.0001, 0.537], ["Ga", 0.6671, 0.1672, 0.5362], ["Ga", 0.8334, 0.5001, 0.5377], ["Ga", 0.9992, 0.8321, 0.5375], ["Ga", 0.9985, 0.3327, 0.5366], ["N", 0.0, 0.5, 0.5233], ["N", 0.1667, 0.8333, 0.5233], ["N", 0.0, 0.0, 0.5233], ["N", 0.1667, 0.3333, 0.5233], ["N", 0.3333, 0.6667, 0.5233], ["N", 0.3333, 0.1667, 0.5233], ["N", 0.5, 0.5, 0.5233], ["N", 0.6667, 0.8333, 0.5233], ["N", 0.5, 0.0, 0.5233], ["N", 0.6667, 0.3333, 0.5233], ["N", 0.8333, 0.6667, 0.5233], ["N", 0.8333, 0.1667, 0.5233], ["Ga", 0.0, 0.5, 0.482], ["Ga", 0.1667, 0.8333, 0.482], ["Ga", 0.0, 0.0, 0.482], ["Ga", 0.1667, 0.3333, 0.482], ["Ga", 0.3333, 0.6667, 0.482], ["Ga", 0.3333, 0.1667, 0.482], ["Ga", 0.5, 0.5, 0.482], ["Ga", 0.6667, 0.8333, 0.482], ["Ga", 0.5, 0.0, 0.482], ["Ga", 0.6667, 0.3333, 0.482], ["Ga", 0.8333, 0.6667, 0.482], ["Ga", 0.8333, 0.1667, 0.482], ["N", 0.1667, 0.6667, 0.4685], ["N", 0.3333, 1.0, 0.4685], ["N", 0.1667, 0.1667, 0.4685], ["N", 0.3333, 0.5, 0.4685], ["N", 0.5, 0.8333, 0.4685], ["N", 0.5, 0.3333, 0.4685], ["N", 0.6667, 0.6667, 0.4685], ["N", 0.8333, 1.0, 0.4685], ["N", 0.6667, 0.1667, 0.4685], ["N", 0.8333, 0.5, 0.4685], ["N", 0.0, 0.8333, 0.4685], ["N", 1.0, 0.3333, 0.4685], ["Ga", 0.1667, 0.6667, 0.4273], ["Ga", 0.3333, 1.0, 0.4273], ["Ga", 0.1667, 0.1667, 0.4273], ["Ga", 0.3333, 0.5, 0.4273], ["Ga", 0.5, 0.8333, 0.4273], ["Ga", 0.5, 0.3333, 0.4273], ["Ga", 0.6667, 0.6667, 0.4273], ["Ga", 0.8333, 1.0, 0.4273], ["Ga", 0.6667, 0.1667, 0.4273], ["Ga", 0.8333, 0.5, 0.4273], ["Ga", 0.0, 0.8333, 0.4273], ["Ga", 1.0, 0.3333, 0.4273], ["N", 0.0, 0.5, 0.4138], ["N", 0.1667, 0.8333, 0.4138], ["N", 0.0, 0.0, 0.4138], ["N", 0.1667, 0.3333, 0.4138], ["N", 0.3333, 0.6667, 0.4138], ["N", 0.3333, 0.1667, 0.4138], ["N", 0.5, 0.5, 0.4138], ["N", 0.6667, 0.8333, 0.4138], ["N", 0.5, 0.0, 0.4138], ["N", 0.6667, 0.3333, 0.4138], ["N", 0.8333, 0.6667, 0.4138], ["N", 0.8333, 0.1667, 0.4138], ["Ga", 0.0, 0.5, 0.3725], ["Ga", 0.1667, 0.8333, 0.3725], ["Ga", 0.0, 0.0, 0.3725], ["Ga", 0.1667, 0.3333, 0.3725], ["Ga", 0.3333, 0.6667, 0.3725], ["Ga", 0.3333, 0.1667, 0.3725], ["Ga", 0.5, 0.5, 0.3725], ["Ga", 0.6667, 0.8333, 0.3725], ["Ga", 0.5, 0.0, 0.3725], ["Ga", 0.6667, 0.3333, 0.3725], ["Ga", 0.8333, 0.6667, 0.3725], ["Ga", 0.8333, 0.1667, 0.3725], ["N", 0.1667, 0.6667, 0.359], ["N", 0.3333, 1.0, 0.359], ["N", 0.1667, 0.1667, 0.359], ["N", 0.3333, 0.5, 0.359], ["N", 0.5, 0.8333, 0.359], ["N", 0.5, 0.3333, 0.359], ["N", 0.6667, 0.6667, 0.359], ["N", 0.8333, 1.0, 0.359], ["N", 0.6667, 0.1667, 0.359], ["N", 0.8333, 0.5, 0.359], ["N", 0.0, 0.8333, 0.359], ["N", 1.0, 0.3333, 0.359], ["H", 0.3333, 1.0, 0.3375], ["H", 0.1667, 0.1667, 0.3375], ["H", 0.3333, 0.5, 0.3375], ["H", 0.5, 0.8333, 0.3375], ["H", 0.6667, 0.6667, 0.3375], ["H", 0.6667, 0.1667, 0.3375], ["H", 0.8333, 0.5, 0.3375], ["H", 0.0, 0.8333, 0.3375], ["H", 1.0, 0.3333, 0.3375], ["Ga", 0.0048, 0.5066, 0.9982], ["Ga", 0.176, 0.8397, 0.0008], ["Ga", 0.9991, 0.0059, 0.001], ["Ga", 0.1665, 0.3354, 0.0033], ["Ga", 0.3341, 0.6711, 0.9984], ["Ga", 0.3325, 0.1682, 0.0024], ["Ga", 0.4957, 0.4986, 0.9987], ["Ga", 0.6624, 0.8324, 0.9977], ["Ga", 0.5009, 0.0126, 0.9987], ["Ga", 0.6737, 0.3428, 0.0009], ["Ga", 0.8401, 0.6751, 0.0005], ["Ga", 0.8346, 0.174, 0.0027], ["N", 0.1707, 0.6709, 0.0133], ["N", 0.3372, 0.0064, 0.0155], ["N", 0.1646, 0.1673, 0.0154], ["N", 0.3345, 0.5046, 0.0136], ["N", 0.5007, 0.8414, 0.0115], ["N", 0.5027, 0.3377, 0.013], ["N", 0.6662, 0.6669, 0.012], ["N", 0.8283, 0.9998, 0.0131], ["N", 0.6693, 0.1739, 0.0145], ["N", 0.8394, 0.5097, 0.0142], ["N", 0.0067, 0.842, 0.013], ["N", 0.002, 0.3405, 0.0145], ["Ga", 0.1672, 0.6666, 0.0543], ["Ga", 0.3344, 0.0006, 0.0555], ["Ga", 0.1662, 0.1661, 0.0558], ["Ga", 0.3342, 0.5015, 0.0547], ["Ga", 0.5001, 0.8348, 0.0535], ["Ga", 0.501, 0.3345, 0.0545], ["Ga", 0.6664, 0.6665, 0.054], ["Ga", 0.832, 0.9992, 0.0546], ["Ga", 0.6661, 0.1671, 0.0551], ["Ga", 0.8348, 0.5013, 0.0547], ["Ga", 0.0014, 0.8345, 0.0547], ["Ga", 0.0002, 0.3351, 0.0552], ["N", 0.0, 0.5, 0.0683], ["N", 0.1667, 0.8333, 0.0683], ["N", 0.0, 0.0, 0.0683], ["N", 0.1667, 0.3333, 0.0683], ["N", 0.3333, 0.6667, 0.0683], ["N", 0.3333, 0.1667, 0.0683], ["N", 0.5, 0.5, 0.0683], ["N", 0.6667, 0.8333, 0.0683], ["N", 0.5, 0.0, 0.0683], ["N", 0.6667, 0.3333, 0.0683], ["N", 0.8333, 0.6667, 0.0683], ["N", 0.8333, 0.1667, 0.0683], ["Ga", 0.0, 0.5, 0.1095], ["Ga", 0.1667, 0.8333, 0.1095], ["Ga", 0.0, 0.0, 0.1095], ["Ga", 0.1667, 0.3333, 0.1095], ["Ga", 0.3333, 0.6667, 0.1095], ["Ga", 0.3333, 0.1667, 0.1095], ["Ga", 0.5, 0.5, 0.1095], ["Ga", 0.6667, 0.8333, 0.1095], ["Ga", 0.5, 0.0, 0.1095], ["Ga", 0.6667, 0.3333, 0.1095], ["Ga", 0.8333, 0.6667, 0.1095], ["Ga", 0.8333, 0.1667, 0.1095], ["N", 0.1667, 0.6667, 0.123], ["N", 0.3333, 1.0, 0.123], ["N", 0.1667, 0.1667, 0.123], ["N", 0.3333, 0.5, 0.123], ["N", 0.5, 0.8333, 0.123], ["N", 0.5, 0.3333, 0.123], ["N", 0.6667, 0.6667, 0.123], ["N", 0.8333, 1.0, 0.123], ["N", 0.6667, 0.1667, 0.123], ["N", 0.8333, 0.5, 0.123], ["N", 0.0, 0.8333, 0.123], ["N", 1.0, 0.3333, 0.123], ["Ga", 0.1667, 0.6667, 0.1643], ["Ga", 0.3333, 1.0, 0.1643], ["Ga", 0.1667, 0.1667, 0.1643], ["Ga", 0.3333, 0.5, 0.1643], ["Ga", 0.5, 0.8333, 0.1643], ["Ga", 0.5, 0.3333, 0.1643], ["Ga", 0.6667, 0.6667, 0.1643], ["Ga", 0.8333, 1.0, 0.1643], ["Ga", 0.6667, 0.1667, 0.1643], ["Ga", 0.8333, 0.5, 0.1643], ["Ga", 0.0, 0.8333, 0.1643], ["Ga", 1.0, 0.3333, 0.1643], ["N", 0.0, 0.5, 0.1778], ["N", 0.1667, 0.8333, 0.1778], ["N", 0.0, 0.0, 0.1778], ["N", 0.1667, 0.3333, 0.1778], ["N", 0.3333, 0.6667, 0.1778], ["N", 0.3333, 0.1667, 0.1778], ["N", 0.5, 0.5, 0.1778], ["N", 0.6667, 0.8333, 0.1778], ["N", 0.5, 0.0, 0.1778], ["N", 0.6667, 0.3333, 0.1778], ["N", 0.8333, 0.6667, 0.1778], ["N", 0.8333, 0.1667, 0.1778], ["Ga", 0.0, 0.5, 0.219], ["Ga", 0.1667, 0.8333, 0.219], ["Ga", 0.0, 0.0, 0.219], ["Ga", 0.1667, 0.3333, 0.219], ["Ga", 0.3333, 0.6667, 0.219], ["Ga", 0.3333, 0.1667, 0.219], ["Ga", 0.5, 0.5, 0.219], ["Ga", 0.6667, 0.8333, 0.219], ["Ga", 0.5, 0.0, 0.219], ["Ga", 0.6667, 0.3333, 0.219], ["Ga", 0.8333, 0.6667, 0.219], ["Ga", 0.8333, 0.1667, 0.219], ["N", 0.1667, 0.6667, 0.2325], ["N", 0.3333, 1.0, 0.2325], ["N", 0.1667, 0.1667, 0.2325], ["N", 0.3333, 0.5, 0.2325], ["N", 0.5, 0.8333, 0.2325], ["N", 0.5, 0.3333, 0.2325], ["N", 0.6667, 0.6667, 0.2325], ["N", 0.8333, 1.0, 0.2325], ["N", 0.6667, 0.1667, 0.2325], ["N", 0.8333, 0.5, 0.2325], ["N", 0.0, 0.8333, 0.2325], ["N", 1.0, 0.3333, 0.2325], ["H", 0.3333, 1.0, 0.254], ["H", 0.1667, 0.1667, 0.254], ["H", 0.3333, 0.5, 0.254], ["H", 0.5, 0.8333, 0.254], ["H", 0.6667, 0.6667, 0.254], ["H", 0.6667, 0.1667, 0.254], ["H", 0.8333, 0.5, 0.254], ["H", 0.0, 0.8333, 0.254], ["H", 1.0, 0.3333, 0.254], ["O", 0.1874, 0.6001, 0.8795], ["O", 0.8794, 0.6954, 0.9612], ["O", 0.7215, 0.1932, 0.7728], ["O", 0.1255, 0.7953, 0.6326], ["Nb", 0.9733, 0.8491, 0.7693], ["O", 0.8702, 0.8747, 0.7408], ["Nb", 0.9875, 0.7339, 0.6597], ["Al", 0.9385, 0.2903, 0.6554], ["O", 0.4295, 0.3435, 0.8409], ["O", 0.4942, 0.768, 0.903], ["O", 0.065, 0.2345, 0.9167], ["O", 0.8005, 0.1682, 0.6307], ["O", 0.6399, 0.6912, 0.862], ["O", 0.6372, 0.3549, 0.8028], ["Nb", 0.5109, 0.3375, 0.7105], ["O", 0.9331, 0.3826, 0.8952], ["Al", 0.151, 0.197, 0.6412], ["Nb", 0.4969, 0.761, 0.7991], ["O", 0.4982, 0.4301, 0.677], ["O", 0.6899, 0.0636, 0.7234], ["O", 0.9603, 0.0015, 0.9609], ["O", 0.7936, 0.26, 0.6766], ["O", 0.8958, 0.4886, 0.7792], ["Al", 0.8636, 0.5311, 0.9477], ["Nb", 0.29, 0.3203, 0.937], ["O", 0.7168, 0.5948, 0.8162], ["O", 0.5881, 0.5826, 0.9131], ["Nb", 0.7457, 0.6469, 0.8913], ["Al", 0.5353, 0.1739, 0.7942], ["Nb", 0.5905, 0.0624, 0.8959], ["O", 0.6015, 0.7789, 0.723], ["O", 0.0048, 0.6262, 0.6888], ["O", 0.0728, 0.7458, 0.774], ["Al", 0.7576, 0.2388, 0.712], ["O", 0.5661, 0.5009, 0.7321], ["O", 0.2946, 0.473, 0.9154], ["Nb", 0.6056, 0.132, 0.6537], ["O", 0.6529, 0.2495, 0.9142], ["O", 0.0972, 0.4428, 0.678], ["Al", 0.6033, 0.4314, 0.8346], ["Nb", 0.2113, 0.6695, 0.8431], ["O", 0.6313, 0.7806, 0.9594], ["O", 0.5407, 0.8756, 0.7681], ["O", 0.3077, 0.6542, 0.6298], ["O", 0.3521, 0.6635, 0.9598], ["O", 0.9407, 0.8653, 0.808], ["O", 0.7244, 0.3683, 0.9629], ["O", 0.9173, 0.3609, 0.7276], ["Al", 0.3211, 0.1101, 0.7598], ["O", 0.3519, 0.2156, 0.7297], ["O", 0.4423, 0.4657, 0.9597], ["O", 0.621, 0.3062, 0.6288], ["O", 0.3147, 0.2078, 0.632], ["Nb", 0.0475, 0.3103, 0.8186], ["O", 0.328, 0.2129, 0.9146], ["Al", 0.9494, 0.8575, 0.9409], ["O", 0.8667, 0.1722, 0.8248], ["Nb", 0.1117, 0.6014, 0.7753], ["Nb", 0.1056, 0.4009, 0.8935], ["O", 0.8937, 0.784, 0.8582], ["O", 0.1763, 0.3565, 0.6283], ["O", 0.2469, 0.8856, 0.9645], ["Nb", 0.6106, 0.6555, 0.6572], ["O", 0.1451, 0.79, 0.8411], ["O", 0.0431, 0.3778, 0.7798], ["O", 0.5544, 0.9856, 0.678], ["Al", 0.5992, 0.0401, 0.7556], ["O", 0.7436, 0.6668, 0.6897], ["O", 0.8251, 0.5374, 0.9117], ["O", 0.3647, 0.1683, 0.7949], ["O", 0.4847, 0.6769, 0.6738], ["O", 0.8421, 0.191, 0.9631], ["O", 0.7968, 0.6488, 0.7611], ["O", 0.5534, 0.0619, 0.817], ["O", 0.6528, 0.3072, 0.7224], ["O", 0.1148, 0.3372, 0.8588], ["O", 0.0021, 0.4536, 0.6314], ["O", 0.6738, 0.8406, 0.8181], ["O", 0.6338, 0.9662, 0.8649], ["Al", 0.8788, 0.3339, 0.7646], ["O", 0.4767, 0.6065, 0.7862], ["Al", 0.548, 0.7801, 0.8672], ["O", 0.4114, 0.7301, 0.8422], ["O", 0.4022, 0.9938, 0.9067], ["Al", 0.2892, 0.2036, 0.8251], ["Al", 0.9252, 0.9921, 0.6633], ["O", 0.4931, 0.0142, 0.6262], ["Al", 0.6888, 0.198, 0.948], ["O", 0.1654, 0.2495, 0.8097], ["Al", 0.177, 0.5091, 0.6446], ["Al", 0.0549, 0.8878, 0.8412], ["Al", 0.4894, 0.329, 0.6464], ["Al", 0.6934, 0.1019, 0.8381], ["O", 0.1388, 0.2877, 0.9655], ["O", 0.2753, 0.6956, 0.7976], ["O", 0.1177, 0.9358, 0.9256], ["O", 0.706, 0.4679, 0.866], ["Nb", 0.3006, 0.0229, 0.9372], ["O", 0.5029, 0.2085, 0.6738], ["O", 0.8404, 0.8077, 0.9122], ["O", 0.0142, 0.03, 0.6286], ["O", 0.8343, 0.659, 0.634], ["O", 0.5206, 0.0855, 0.9628], ["O", 0.6855, 0.0472, 0.9244], ["Nb", 0.7064, 0.6964, 0.7268], ["Al", 0.6393, 0.9185, 0.6987], ["Al", 0.9755, 0.1649, 0.9488], ["O", 0.0089, 0.5288, 0.9605], ["O", 0.6669, 0.7866, 0.6279], ["Al", 0.7648, 0.3758, 0.8884], ["O", 0.7631, 0.9142, 0.6774], ["O", 0.306, 0.1662, 0.9641], ["Nb", 0.4845, 0.6646, 0.9353], ["O", 0.0728, 0.5061, 0.8255], ["O", 0.0192, 0.1785, 0.6669], ["O", 0.1488, 0.596, 0.7379], ["O", 0.4622, 0.0768, 0.7602], ["O", 0.6978, 0.2142, 0.866], ["Al", 0.7674, 0.7598, 0.8312], ["O", 0.0067, 0.896, 0.6749], ["Al", 0.7558, 0.5195, 0.7871], ["O", 0.1412, 0.9992, 0.7594], ["O", 0.5216, 0.4948, 0.6285], ["O", 0.1773, 0.0569, 0.844], ["Al", 0.047, 0.5097, 0.7068]]}, "structure_after_r2scan": {"lattice_angstrom": [[9.567, 5.524, 0.0], [-9.567, 5.524, 0.0], [0.0, 0.0, 47.43]], "sites_fractional": [["Ga", 0.9955, 0.4912, 0.5931], ["Ga", 0.157, 0.8225, 0.594], ["Ga", 0.9962, 0.9974, 0.5902], ["Ga", 0.1664, 0.3381, 0.5881], ["Ga", 0.3321, 0.6667, 0.5927], ["Ga", 0.3294, 0.1672, 0.592], ["Ga", 0.5004, 0.4996, 0.5904], ["Ga", 0.6622, 0.8265, 0.5903], ["Ga", 0.4954, 0.998, 0.5884], ["Ga", 0.6618, 0.3289, 0.5911], ["Ga", 0.8286, 0.6633, 0.5937], ["Ga", 0.8261, 0.1624, 0.5915], ["N", 0.1612, 0.6612, 0.5787], ["N", 0.3216, 0.995, 0.5794], ["N", 0.1643, 0.1669, 0.5777], ["N", 0.3357, 0.5024, 0.5772], ["N", 0.4971, 0.8306, 0.5777], ["N", 0.4952, 0.3294, 0.5775], ["N", 0.6674, 0.6626, 0.5769], ["N", 0.8286, 0.9965, 0.5783], ["N", 0.6639, 0.1655, 0.5765], ["N", 0.8318, 0.498, 0.5798], ["N", 0.9952, 0.829, 0.579], ["N", 0.9943, 0.3276, 0.5771], ["Ga", 0.1659, 0.6659, 0.5376], ["Ga", 0.3303, 0.9991, 0.5374], ["Ga", 0.1669, 0.1668, 0.5366], ["Ga", 0.3346, 0.5014, 0.5365], ["Ga", 0.4993, 0.8321, 0.5367], ["Ga", 0.4994, 0.3328, 0.5367], ["Ga", 0.6675, 0.666, 0.5365], ["Ga", 0.8326, 0.9999, 0.537], ["Ga", 0.6671, 0.1673, 0.5362], ["Ga", 0.8337, 0.5003, 0.5378], ["Ga", 0.9992, 0.8318, 0.5375], ["Ga", 0.9986, 0.3329, 0.5365], ["N", 0.0, 0.5, 0.5233], ["N", 0.1667, 0.8333, 0.5233], ["N", 0.0, 0.0, 0.5233], ["N", 0.1667, 0.3333, 0.5233], ["N", 0.3333, 0.6667, 0.5233], ["N", 0.3333, 0.1667, 0.5233], ["N", 0.5, 0.5, 0.5233], ["N", 0.6667, 0.8333, 0.5233], ["N", 0.5, 0.0, 0.5233], ["N", 0.6667, 0.3333, 0.5233], ["N", 0.8333, 0.6667, 0.5233], ["N", 0.8333, 0.1667, 0.5233], ["Ga", 0.0, 0.5, 0.482], ["Ga", 0.1667, 0.8333, 0.482], ["Ga", 0.0, 0.0, 0.482], ["Ga", 0.1667, 0.3333, 0.482], ["Ga", 0.3333, 0.6667, 0.482], ["Ga", 0.3333, 0.1667, 0.482], ["Ga", 0.5, 0.5, 0.482], ["Ga", 0.6667, 0.8333, 0.482], ["Ga", 0.5, 0.0, 0.482], ["Ga", 0.6667, 0.3333, 0.482], ["Ga", 0.8333, 0.6667, 0.482], ["Ga", 0.8333, 0.1667, 0.482], ["N", 0.1667, 0.6667, 0.4685], ["N", 0.3333, 1.0, 0.4685], ["N", 0.1667, 0.1667, 0.4685], ["N", 0.3333, 0.5, 0.4685], ["N", 0.5, 0.8333, 0.4685], ["N", 0.5, 0.3333, 0.4685], ["N", 0.6667, 0.6667, 0.4685], ["N", 0.8333, 1.0, 0.4685], ["N", 0.6667, 0.1667, 0.4685], ["N", 0.8333, 0.5, 0.4685], ["N", 0.0, 0.8333, 0.4685], ["N", 1.0, 0.3333, 0.4685], ["Ga", 0.1667, 0.6667, 0.4273], ["Ga", 0.3333, 1.0, 0.4273], ["Ga", 0.1667, 0.1667, 0.4273], ["Ga", 0.3333, 0.5, 0.4273], ["Ga", 0.5, 0.8333, 0.4273], ["Ga", 0.5, 0.3333, 0.4273], ["Ga", 0.6667, 0.6667, 0.4273], ["Ga", 0.8333, 1.0, 0.4273], ["Ga", 0.6667, 0.1667, 0.4273], ["Ga", 0.8333, 0.5, 0.4273], ["Ga", 0.0, 0.8333, 0.4273], ["Ga", 1.0, 0.3333, 0.4273], ["N", 0.0, 0.5, 0.4138], ["N", 0.1667, 0.8333, 0.4138], ["N", 0.0, 0.0, 0.4138], ["N", 0.1667, 0.3333, 0.4138], ["N", 0.3333, 0.6667, 0.4138], ["N", 0.3333, 0.1667, 0.4138], ["N", 0.5, 0.5, 0.4138], ["N", 0.6667, 0.8333, 0.4138], ["N", 0.5, 0.0, 0.4138], ["N", 0.6667, 0.3333, 0.4138], ["N", 0.8333, 0.6667, 0.4138], ["N", 0.8333, 0.1667, 0.4138], ["Ga", 0.0, 0.5, 0.3725], ["Ga", 0.1667, 0.8333, 0.3725], ["Ga", 0.0, 0.0, 0.3725], ["Ga", 0.1667, 0.3333, 0.3725], ["Ga", 0.3333, 0.6667, 0.3725], ["Ga", 0.3333, 0.1667, 0.3725], ["Ga", 0.5, 0.5, 0.3725], ["Ga", 0.6667, 0.8333, 0.3725], ["Ga", 0.5, 0.0, 0.3725], ["Ga", 0.6667, 0.3333, 0.3725], ["Ga", 0.8333, 0.6667, 0.3725], ["Ga", 0.8333, 0.1667, 0.3725], ["N", 0.1667, 0.6667, 0.359], ["N", 0.3333, 1.0, 0.359], ["N", 0.1667, 0.1667, 0.359], ["N", 0.3333, 0.5, 0.359], ["N", 0.5, 0.8333, 0.359], ["N", 0.5, 0.3333, 0.359], ["N", 0.6667, 0.6667, 0.359], ["N", 0.8333, 1.0, 0.359], ["N", 0.6667, 0.1667, 0.359], ["N", 0.8333, 0.5, 0.359], ["N", 0.0, 0.8333, 0.359], ["N", 1.0, 0.3333, 0.359], ["H", 0.3333, 1.0, 0.3375], ["H", 0.1667, 0.1667, 0.3375], ["H", 0.3333, 0.5, 0.3375], ["H", 0.5, 0.8333, 0.3375], ["H", 0.6667, 0.6667, 0.3375], ["H", 0.6667, 0.1667, 0.3375], ["H", 0.8333, 0.5, 0.3375], ["H", 0.0, 0.8333, 0.3375], ["H", 1.0, 0.3333, 0.3375], ["Ga", 0.007, 0.5046, 0.9987], ["Ga", 0.1787, 0.838, 0.0007], ["Ga", 0.0012, 0.0034, 0.0008], ["Ga", 0.1682, 0.3335, 0.003], ["Ga", 0.3361, 0.6689, 0.9978], ["Ga", 0.3337, 0.1662, 0.0027], ["Ga", 0.4973, 0.4963, 0.9988], ["Ga", 0.6645, 0.83, 0.9976], ["Ga", 0.5021, 0.0099, 0.9986], ["Ga", 0.6754, 0.3406, 0.0007], ["Ga", 0.8417, 0.6727, 0.0004], ["Ga", 0.8369, 0.1719, 0.0025], ["N", 0.1734, 0.6695, 0.0133], ["N", 0.3394, 0.005, 0.0155], ["N", 0.1661, 0.1654, 0.0154], ["N", 0.336, 0.5026, 0.0135], ["N", 0.5027, 0.8392, 0.0113], ["N", 0.5044, 0.3357, 0.013], ["N", 0.668, 0.6648, 0.012], ["N", 0.8306, 0.998, 0.0129], ["N", 0.6714, 0.1721, 0.0143], ["N", 0.8408, 0.5077, 0.0142], ["N", 0.0087, 0.84, 0.0129], ["N", 0.0038, 0.3381, 0.0145], ["Ga", 0.1677, 0.6666, 0.0543], ["Ga", 0.3345, 0.0004, 0.0555], ["Ga", 0.1663, 0.166, 0.0558], ["Ga", 0.3342, 0.5013, 0.0546], ["Ga", 0.5002, 0.8345, 0.0534], ["Ga", 0.5012, 0.3343, 0.0546], ["Ga", 0.6667, 0.6662, 0.0539], ["Ga", 0.8321, 0.999, 0.0545], ["Ga", 0.6664, 0.1669, 0.0549], ["Ga", 0.8348, 0.5011, 0.0547], ["Ga", 0.0017, 0.8344, 0.0546], ["Ga", 0.0004, 0.3348, 0.0552], ["N", 0.0, 0.5, 0.0683], ["N", 0.1667, 0.8333, 0.0683], ["N", 0.0, 0.0, 0.0683], ["N", 0.1667, 0.3333, 0.0683], ["N", 0.3333, 0.6667, 0.0683], ["N", 0.3333, 0.1667, 0.0683], ["N", 0.5, 0.5, 0.0683], ["N", 0.6667, 0.8333, 0.0683], ["N", 0.5, 0.0, 0.0683], ["N", 0.6667, 0.3333, 0.0683], ["N", 0.8333, 0.6667, 0.0683], ["N", 0.8333, 0.1667, 0.0683], ["Ga", 0.0, 0.5, 0.1095], ["Ga", 0.1667, 0.8333, 0.1095], ["Ga", 0.0, 0.0, 0.1095], ["Ga", 0.1667, 0.3333, 0.1095], ["Ga", 0.3333, 0.6667, 0.1095], ["Ga", 0.3333, 0.1667, 0.1095], ["Ga", 0.5, 0.5, 0.1095], ["Ga", 0.6667, 0.8333, 0.1095], ["Ga", 0.5, 0.0, 0.1095], ["Ga", 0.6667, 0.3333, 0.1095], ["Ga", 0.8333, 0.6667, 0.1095], ["Ga", 0.8333, 0.1667, 0.1095], ["N", 0.1667, 0.6667, 0.123], ["N", 0.3333, 1.0, 0.123], ["N", 0.1667, 0.1667, 0.123], ["N", 0.3333, 0.5, 0.123], ["N", 0.5, 0.8333, 0.123], ["N", 0.5, 0.3333, 0.123], ["N", 0.6667, 0.6667, 0.123], ["N", 0.8333, 1.0, 0.123], ["N", 0.6667, 0.1667, 0.123], ["N", 0.8333, 0.5, 0.123], ["N", 0.0, 0.8333, 0.123], ["N", 1.0, 0.3333, 0.123], ["Ga", 0.1667, 0.6667, 0.1643], ["Ga", 0.3333, 1.0, 0.1643], ["Ga", 0.1667, 0.1667, 0.1643], ["Ga", 0.3333, 0.5, 0.1643], ["Ga", 0.5, 0.8333, 0.1643], ["Ga", 0.5, 0.3333, 0.1643], ["Ga", 0.6667, 0.6667, 0.1643], ["Ga", 0.8333, 1.0, 0.1643], ["Ga", 0.6667, 0.1667, 0.1643], ["Ga", 0.8333, 0.5, 0.1643], ["Ga", 0.0, 0.8333, 0.1643], ["Ga", 1.0, 0.3333, 0.1643], ["N", 0.0, 0.5, 0.1778], ["N", 0.1667, 0.8333, 0.1778], ["N", 0.0, 0.0, 0.1778], ["N", 0.1667, 0.3333, 0.1778], ["N", 0.3333, 0.6667, 0.1778], ["N", 0.3333, 0.1667, 0.1778], ["N", 0.5, 0.5, 0.1778], ["N", 0.6667, 0.8333, 0.1778], ["N", 0.5, 0.0, 0.1778], ["N", 0.6667, 0.3333, 0.1778], ["N", 0.8333, 0.6667, 0.1778], ["N", 0.8333, 0.1667, 0.1778], ["Ga", 0.0, 0.5, 0.219], ["Ga", 0.1667, 0.8333, 0.219], ["Ga", 0.0, 0.0, 0.219], ["Ga", 0.1667, 0.3333, 0.219], ["Ga", 0.3333, 0.6667, 0.219], ["Ga", 0.3333, 0.1667, 0.219], ["Ga", 0.5, 0.5, 0.219], ["Ga", 0.6667, 0.8333, 0.219], ["Ga", 0.5, 0.0, 0.219], ["Ga", 0.6667, 0.3333, 0.219], ["Ga", 0.8333, 0.6667, 0.219], ["Ga", 0.8333, 0.1667, 0.219], ["N", 0.1667, 0.6667, 0.2325], ["N", 0.3333, 1.0, 0.2325], ["N", 0.1667, 0.1667, 0.2325], ["N", 0.3333, 0.5, 0.2325], ["N", 0.5, 0.8333, 0.2325], ["N", 0.5, 0.3333, 0.2325], ["N", 0.6667, 0.6667, 0.2325], ["N", 0.8333, 1.0, 0.2325], ["N", 0.6667, 0.1667, 0.2325], ["N", 0.8333, 0.5, 0.2325], ["N", 0.0, 0.8333, 0.2325], ["N", 1.0, 0.3333, 0.2325], ["H", 0.3333, 1.0, 0.254], ["H", 0.1667, 0.1667, 0.254], ["H", 0.3333, 0.5, 0.254], ["H", 0.5, 0.8333, 0.254], ["H", 0.6667, 0.6667, 0.254], ["H", 0.6667, 0.1667, 0.254], ["H", 0.8333, 0.5, 0.254], ["H", 0.0, 0.8333, 0.254], ["H", 1.0, 0.3333, 0.254], ["O", 0.1998, 0.5856, 0.8779], ["O", 0.8843, 0.6901, 0.9612], ["O", 0.734, 0.1738, 0.7715], ["O", 0.1084, 0.7719, 0.6323], ["Nb", 0.9967, 0.8346, 0.7694], ["O", 0.9124, 0.8589, 0.7369], ["Nb", 0.9784, 0.7196, 0.6612], ["Al", 0.9463, 0.2842, 0.655], ["O", 0.4445, 0.3291, 0.8411], ["O", 0.5031, 0.7574, 0.903], ["O", 0.0745, 0.2231, 0.9165], ["O", 0.807, 0.1655, 0.6302], ["O", 0.6509, 0.679, 0.8618], ["O", 0.6571, 0.3404, 0.8031], ["Nb", 0.5261, 0.3269, 0.7103], ["O", 0.9458, 0.3737, 0.8951], ["Al", 0.1578, 0.1968, 0.6411], ["Nb", 0.513, 0.7473, 0.7994], ["O", 0.5143, 0.4306, 0.6776], ["O", 0.6956, 0.0377, 0.7218], ["O", 0.9646, 0.9959, 0.9606], ["O", 0.8019, 0.2527, 0.6764], ["O", 0.9098, 0.4723, 0.7784], ["Al", 0.8688, 0.5255, 0.948], ["Nb", 0.2955, 0.3109, 0.9373], ["O", 0.7296, 0.5797, 0.8162], ["O", 0.5984, 0.5749, 0.9136], ["Nb", 0.7555, 0.6362, 0.8913], ["Al", 0.5557, 0.159, 0.7938], ["Nb", 0.6009, 0.0524, 0.8958], ["O", 0.639, 0.7718, 0.7249], ["O", 0.0059, 0.6132, 0.6895], ["O", 0.0912, 0.7296, 0.7742], ["Al", 0.7649, 0.2146, 0.7116], ["O", 0.5994, 0.4923, 0.7316], ["O", 0.3032, 0.4626, 0.9151], ["Nb", 0.6142, 0.1282, 0.6536], ["O", 0.6643, 0.2412, 0.9137], ["O", 0.1018, 0.4352, 0.6773], ["Al", 0.6177, 0.4167, 0.8344], ["Nb", 0.2265, 0.657, 0.8417], ["O", 0.6394, 0.7764, 0.9594], ["O", 0.5505, 0.8554, 0.7674], ["O", 0.3157, 0.6492, 0.6303], ["O", 0.359, 0.6562, 0.9595], ["O", 0.9538, 0.8482, 0.8079], ["O", 0.7267, 0.3631, 0.9627], ["O", 0.9242, 0.3417, 0.727], ["Al", 0.3424, 0.1024, 0.7601], ["O", 0.3685, 0.2101, 0.7305], ["O", 0.4484, 0.4602, 0.9597], ["O", 0.6296, 0.3078, 0.6291], ["O", 0.3218, 0.2108, 0.632], ["Nb", 0.0622, 0.2936, 0.8179], ["O", 0.337, 0.2061, 0.9148], ["Al", 0.9556, 0.8521, 0.9408], ["O", 0.8811, 0.1566, 0.8245], ["Nb", 0.1264, 0.5819, 0.7753], ["Nb", 0.1175, 0.3904, 0.8928], ["O", 0.9059, 0.7692, 0.8581], ["O", 0.1701, 0.3505, 0.628], ["O", 0.2545, 0.8786, 0.9648], ["Nb", 0.6275, 0.658, 0.6563], ["O", 0.154, 0.7716, 0.8399], ["O", 0.0551, 0.3577, 0.7787], ["O", 0.5725, 0.9803, 0.6764], ["Al", 0.6104, 0.0193, 0.7544], ["O", 0.7697, 0.6592, 0.687], ["O", 0.836, 0.5286, 0.9117], ["O", 0.3884, 0.1598, 0.795], ["O", 0.523, 0.7019, 0.6779], ["O", 0.8473, 0.1874, 0.9628], ["O", 0.8159, 0.6398, 0.7622], ["O", 0.5704, 0.0459, 0.8168], ["O", 0.6582, 0.2816, 0.7216], ["O", 0.1248, 0.3238, 0.8582], ["O", 0.0032, 0.4524, 0.6313], ["O", 0.691, 0.83, 0.8179], ["O", 0.6478, 0.9552, 0.8656], ["Al", 0.8911, 0.3162, 0.764], ["O", 0.4895, 0.5891, 0.7882], ["Al", 0.5605, 0.7694, 0.8677], ["O", 0.4272, 0.7216, 0.8421], ["O", 0.4126, 0.9887, 0.9071], ["Al", 0.3068, 0.1892, 0.8249], ["Al", 0.9428, 0.988, 0.6638], ["O", 0.4976, 0.0149, 0.626], ["Al", 0.6939, 0.1932, 0.948], ["O", 0.1822, 0.235, 0.8095], ["Al", 0.1769, 0.5075, 0.6442], ["Al", 0.0665, 0.8723, 0.8405], ["Al", 0.4977, 0.3288, 0.6469], ["Al", 0.7093, 0.0884, 0.8384], ["O", 0.1425, 0.2824, 0.9654], ["O", 0.2918, 0.682, 0.797], ["O", 0.1257, 0.9291, 0.9263], ["O", 0.7198, 0.4577, 0.866], ["Nb", 0.3094, 0.0167, 0.9373], ["O", 0.509, 0.2031, 0.6735], ["O", 0.8504, 0.7994, 0.9116], ["O", 0.0242, 0.028, 0.6286], ["O", 0.8257, 0.6642, 0.634], ["O", 0.5246, 0.0802, 0.9624], ["O", 0.6936, 0.0373, 0.9246], ["Nb", 0.7405, 0.6878, 0.7257], ["Al", 0.6382, 0.8845, 0.6958], ["Al", 0.9808, 0.1597, 0.9484], ["O", 0.0119, 0.5213, 0.961], ["O", 0.6569, 0.7815, 0.6274], ["Al", 0.7783, 0.3664, 0.8882], ["O", 0.7773, 0.9001, 0.6756], ["O", 0.3085, 0.1584, 0.9643], ["Nb", 0.4935, 0.6561, 0.9356], ["O", 0.0907, 0.4913, 0.8235], ["O", 0.0288, 0.1732, 0.6675], ["O", 0.1563, 0.5759, 0.7376], ["O", 0.4769, 0.0603, 0.76], ["O", 0.712, 0.2028, 0.8659], ["Al", 0.7807, 0.7454, 0.8309], ["O", 0.0249, 0.8922, 0.675], ["Al", 0.7721, 0.5061, 0.7873], ["O", 0.164, 0.9887, 0.7617], ["O", 0.5247, 0.4949, 0.629], ["O", 0.1927, 0.0401, 0.8428], ["Al", 0.0492, 0.4953, 0.7067]]}, "definitions": "The barrier for holes is the channel's valence edge less the insulator's, and that for electrons is the insulator's conduction edge less the channel's. By our own rule, the glass's valence edge passes over one filled level for every 20 anions, which in oxides usually puts it 0.2 to 0.7 eV under the highest, and with nitrogen can put it further. Its conduction edge passes over up to as many empty levels that are spread over fewer than ten atoms.", "run_times": ["r²SCAN and HSE06 on the channel's crystal (4 atoms): 11 s on 16 vCPUs (Intel Xeon).", "melt, quench and vibrations of the glass with PET-MAD, 6 runs (110 atoms): 2,192 to 2,591 s each on 4 vCPUs (AMD EPYC).", "r²SCAN relaxation of the glass in the DFT code, 6 runs (110 atoms): 240 to 604 s each on 16 vCPUs (AMD EPYC, Intel Xeon).", "levels of the glass in the DFT code, once with HSE06 and twice with dielectric-dependent PBE0, 6 runs (110 atoms): 267 to 481 s each on 16 vCPUs (AMD EPYC, Intel Xeon).", "melt and quench of the insulator on the channel with PET-MAD, 10 runs (293 atoms): 751 to 2,015 s each on 16 vCPUs (AMD EPYC, Intel Xeon).", "r²SCAN relaxation of the stack in the DFT code, 10 runs (383 atoms): 513 to 1,626 s each on 16 vCPUs (Intel Xeon)."]}